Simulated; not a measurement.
{"formula": "Na5Hf2F13", "space_group": "C2/m", "property": "point defect", "of": {"defect": "Hf on Na's site", "site": ["Na", "2a", 0, 0, 0]}, "method": {"name": "r²SCAN supercell at one k-point, searched from several starting structures in PBEsol, corrected for its size, and set against HSE06's band edges", "program": "VASP 6.6.1, with our DFT code for the band edges and the permittivity, and pydefect 0.10.1 for the correction"}, "notes": ["The remaining notes are on the crystal's structure and ground state.", "The gap of a halide in r²SCAN is typically 25 to 35% too narrow, by our tests."], "caution": "Some of these results are doubtful; see the notes after them.", "structure": {"cell": {"a": 11.526, "b": 5.476, "c": 8.376, "beta": 97.25}, "sites": [["Na", "2a", 0, 0, 0], ["Na", "4i", 0.164, 0, 0.4278], ["Na", "4i", 0.2777, 0, 0.8456], ["Hf", "4i", 0.4268, 0, 0.2558], ["F", "2d", 0, 0.5, 0.5], ["F", "8j", 0.0619, 0.2618, 0.2498], ["F", "8j", 0.1337, 0.2741, 0.9303], ["F", "8j", 0.1814, 0.2624, 0.6429]], "relaxed_in": "r²SCAN", "starting_structure": "a measured one from the Crystallography Open Database"}, "values": {"host_band_gap_eV": 9.02, "stable_charges": [3, 2, 1, 0, -1, -2], "transition_levels": [{"charges": "+3/+2", "above_valence_band_eV": 5.79, "below_conduction_band_eV": 3.23}, {"charges": "+2/+1", "above_valence_band_eV": 6.57, "below_conduction_band_eV": 2.45}, {"charges": "+1/0", "above_valence_band_eV": 7.13, "below_conduction_band_eV": 1.89}, {"charges": "0/-1", "above_valence_band_eV": 7.96, "below_conduction_band_eV": 1.06}, {"charges": "-1/-2", "above_valence_band_eV": 8.98, "below_conduction_band_eV": 0.04}], "formation_energy_with_fermi_level_at_valence_band_top_eV": {"+3": -16.63, "+2": -10.84, "+1": -4.27, "0": 2.86, "-1": 10.82, "-2": 19.8, "-3": 29.48}, "formation_energy_with_fermi_level_in_mid_gap_eV": -3.09, "growth_for_these_energies": {"favours_the_defect": "most", "chemical_potentials_from_elements_at_0_K_eV": {"Hf": 0.0, "Na": -1.02}, "in_equilibrium_with": ["elemental Hf", "solid Na₇Hf₆F₃₁ (structure by analogy)"]}, "opposite_growth": {"chemical_potentials_from_elements_at_0_K_eV": {"Hf": -16.94, "Na": -4.81}, "in_equilibrium_with": ["F₂ gas at 1000 K and 1 bar", "solid NaF from the Materials Project"], "adds_to_formation_energy_eV": 13.14}, "unpaired_electrons": {"+3": 0, "+2": 1, "+1": 0, "0": 1, "-1": 0, "-2": 1}, "capture_of_a_carrier": {"charge_before": 2, "captures": "hole", "zero_phonon_line_eV": 5.79, "relaxation_energy_eV": 1.67, "mean_phonon_energy_meV": 57, "huang_rhys_factor": 29.5, "classical_barrier_to_nonradiative_capture_eV": 2.54, "emission_peak_if_radiative_eV": 4.12, "emission_width_at_300_K_eV": 0.81}}, "ground_state": {"method": "r²SCAN", "program": "our DFT code", "energy_above_hull_meV_per_atom": 0, "magnetic_order": "none"}, "notes_on_the_results": {"notes": ["Charges from +3 to −3 were calculated, in a supercell of 60 atoms whose images lie 9.9 Å apart. There, at one mean-value k-point, away from Γ, VASP relaxed 34 defect structures with PBEsol, and then, with r²SCAN, the best at each charge that the defect held. A relaxation stops, often at its first step in the second functional, once it is predicted to gain under 4 meV more in the first or 8 meV in the second, and that gain is counted. One that runs out of steps may have up to 50 meV left. The size correction (after Kumagai and Oba) uses a static permittivity of 5.8 to 6.8 by axis. Of three sites it is on the one that is lowest at a charge of +3, by 0.20 and 0.22 eV in PBEsol. Its other charges were started only there, and on another site its levels may differ.", "Aligned by the mean electrostatic potential, HSE06's valence-band top lies 1.06 eV below r²SCAN's, and its conduction-band bottom 0.36 eV above r²SCAN's, whose gap is 7.60 eV with the supercell's settings. These values leave out spin–orbit coupling, which hardly changes the ground state's gap. Unless it is said below, a deep level stays put while those edges move, so its depth changes by that edge's shift.", "At a charge of +3, it has 8 F at 2.05 to 2.21 Å, where Na had 8 F at 2.28 to 2.56 Å. At a charge of +2, with one unpaired electron and 91% of the atoms' spin on one Hf, it has 8 F at 2.15 to 2.33 Å, where Na had 8 F at 2.28 to 2.56 Å. At a charge of +1, it has 6 F at 1.96 to 2.35 Å, where Na had 8 F at 2.28 to 2.56 Å (of which 2 F are now 3.09 to 3.50 Å away), and lies 0.6 Å off the site, and one F atom has moved 2.2 Å off its site. At a charge of 0, with one unpaired electron and 74% of the atoms' spin on two Hf, it has 6 F at 1.99 to 2.36 Å, where Na had 8 F at 2.28 to 2.56 Å (of which 2 F are now 3.31 to 3.50 Å away), and lies 0.7 Å off the site, and one F atom has moved 2.2 Å off its site. At a charge of −1, it has 5 F at 2.01 to 2.26 Å, where Na had 8 F at 2.28 to 2.56 Å (of which 3 F are now 2.48 to 3.57 Å away), and lies 0.8 Å off the site, and one F atom has moved 2.3 Å off its site.", "At a charge of +2 the defect can capture a hole from the valence-band top, which frees 5.79 eV. The atoms then move, by 2.2 amu^½ Å in mass-weighted distance, and give 1.67 eV to phonons, so the emission peaks at 4.12 eV. Of that relaxation, 0.82 eV is the correction for the cell's size, mostly for the ions' polarisation beyond it. The motion and its forces are only those within the cell. By the forces that set off that motion, the phonons' mean energy is 57 meV, and so the Huang–Rhys factor is 29. That makes the band 0.72 eV wide at half its height in the cold, and 0.81 eV at 300 K. The two states' parabolas cross 2.5 eV up, which is the classical barrier to capture without light. Any error in HSE06's gap passes into these energies. Stiff modes rule the phonons' mean energy, so the Huang–Rhys factor is a lower bound. This isn't the light of a transition within Hf's own d or f shells, which wasn't calculated. The hole is taken from its band's edge, though by this method it first traps itself in this crystal, by 1.98 eV, which would lower the zero-phonon line by as much. In our tests in GaN, this method's emission peaks were 0.15 to 0.9 eV too low.", "At a charge of −3 at least one starting structure didn't settle, or rearranged the whole cell, and is left out. Where Hf has a partly filled d or f shell, its levels are less sure, since r²SCAN misplaces such a shell. That near the conduction-band bottom, and at so high a charge, (−1/−2) may not lie in the gap at all, given the error of the correction for the cell's size.", "F₂ is taken as no richer than at 1000 K and 1 bar, and all else is at 0 K. With the Fermi level less than 5.54 eV above the valence-band top its energy is below zero, so it would form until it had pushed the Fermi level back.", "At a charge of −3, where it isn't stable, the last carriers may be the band's own, which only so small a cell holds near the defect. The size correction reaches 2.9 eV, so the energy at a charge of +3 and −3 is less sure. The level (−1/−2) lies inside r²SCAN's own conduction band, and would leave the gap if it moved with that edge to HSE06's. By this method, the last electron at a charge of −1 and −2 is bound hardly more deeply, if at all, than one that traps itself in the perfect crystal, which gains 1.27 eV with its self-interaction avoided. So it may belong or pass to the host, and those charges may not be stable. Its structure at a charge of −2 isn't described here, and may differ by bonds that are broken or made. Each charge's spin was chosen at a k-point that splits degenerate levels, and in PBEsol unless another came close there, so a higher one may be the true one. Only the nearest neighbours are listed, so longer bonds may be left out. HSE06 often makes so wide a gap too narrow, by a few tenths of an eV or, in the widest, by over 2 eV, so levels may lie further from one edge or both than is given, and one just inside the true gap may be missed. The edges' error also passes into the formation energies of charged states, and of those with a shallow or localised carrier."], "on_the_method": {"known_error": "This sort of defect wasn't checked systematically, but donors' levels deeper than 0.1 eV were 0.4 eV from measured ones on average, and anion vacancies' 0.6 eV; formation energies were 0.5 eV off for Schottky and Frenkel pairs, nearly all in halides, and a like calculation of neutral oxygen vacancies was 0.8 eV off."}}, "run_times": {"this_property": ["Our DFT code, r²SCAN single point (20 atoms, 36 k-points): 10 s on 4 vCPUs (Intel Xeon).", "Our DFT code, HSE06 single point with band energies (20 atoms, 30 k-points, bands at 2 k-points): 86 s on 16 vCPUs (Intel Xeon).", "Our DFT code, r²SCAN single point with band energies (20 atoms, 72 k-points, bands at 4 k-points): 13 s on 4 vCPUs (Intel Xeon).", "Our DFT code, r²SCAN DFPT Γ-point phonons, permittivity and Born charges with their ground state (20 atoms, 36 k-points, further k-points of its own for the field's response): 45 s on 16 vCPUs (Intel Xeon).", "pydefect, finite-size charge corrections, 40 runs: 1 to 3 s each on 4 vCPUs (AMD EPYC), summing to 83 s.", "Its runs, timed or not, include those on the perfect crystal, and any on an element, but not those behind its hull of competing phases."]}}